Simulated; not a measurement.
{"formula": "YNiAl4", "space_group": "Pmma", "property": "Bader charges", "method": {"name": "r²SCAN, with Bader's analysis of the density", "program": "our DFT code", "known_error": "In our tests on over 100 crystals, our DFT code's and VASP's mean charges of an element differed by 0.01 e in the median, and by about 0.3 e at most, in perchlorates, where our DFT code's match a calculation with all the electrons."}, "notes": ["Sites are numbered by element in the order of the structure's list, and are given only where an element's atoms differ by 0.05 e or more.", "A Bader charge is not an oxidation state: in a salt it's usually smaller, and in an alloy it also counts how the atoms share the space.", "Our own script averages the atoms' charges, and gives any maximum of the density on a bond between two like atoms of a non-metal or metalloid to those atoms.", "Electrons between the atoms, as in an electride, count as an atom's unless the density has a maximum there."], "values": {"mean_charges_e": {"Y": 1.45, "Ni": -3.93, "Al": 0.62}, "charges_of_unlike_sites_e": {"Al1": 1.11, "Al2": 0.5, "Al3": 0.44}, "mean_basin_volumes_Å3": {"Y": 16.5, "Ni": 28.9, "Al": 14.2}}, "structure": {"cell": {"a": 7.658, "b": 3.946, "c": 6.76}, "sites": [["Y", "2e", 0.25, 0, 0.3755], ["Ni", "2e", 0.25, 0, 0.8119], ["Al", "2a", 0, 0, 0], ["Al", "2f", 0.25, 0.5, 0.0428], ["Al", "4j", 0.0711, 0.5, 0.6888]], "relaxed_in": "r²SCAN", "starting_structure": "a calculated one from the Alexandria database"}, "ground_state": {"method": "r²SCAN", "program": "our DFT code", "energy_above_hull_meV_per_atom": 64, "magnetic_order": "none"}, "notes_on_the_results": {"notes": ["The remaining notes are on the crystal's structure and ground state.", "The crystal lies 64 meV per atom above another structure of this formula, one from the Materials Project in space group Cmcm."]}, "run_times": {"this_property": ["Our DFT code, r²SCAN single point with Bader charges (12 atoms, 450 k-points): 17 s on 16 vCPUs (AMD EPYC)."]}}